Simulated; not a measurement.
{"formula": "Ca2MgSi2O7", "space_group": "P-42_1m", "property": "the elastic constants, and the bulk, shear and Young's moduli", "method": {"name": "small strains, starting from the crystal as relaxed in optB88-vdW", "program": "VASP 6.6.1", "run_in": "optB88-vdW", "as_run": ["VASP strained the relaxed crystal, in optB88-vdW."], "in_general": "The cell is strained slightly along each independent direction, its atoms are relaxed, and the elastic constants are read from the stresses, in the ground state's own method and magnetic order. The moduli are Hill's means for a dense polycrystal at 0 K. They say how a perfect crystal gives at first, and nothing of when it yields or breaks. Our DFT code, VASP or ABINIT gives the forces and stresses, and our own scripts fit the constants to them. Outside our DFT code they also relax the atoms, and they correct VASP's stress for its cutoff."}, "notes": ["VASP strained the relaxed crystal, in optB88-vdW."], "structure": {"cell": {"a": 7.845, "c": 5.002}, "sites": [["Ca", "4e", 0.168, 0.668, 0.4957], ["Mg", "2a", 0, 0, 0], ["Si", "4e", 0.3586, 0.8586, 0.0689], ["O", "2c", 0, 0.5, 0.8115], ["O", "4e", 0.3582, 0.8582, 0.7465], ["O", "8f", 0.0821, 0.1838, 0.7791]], "relaxed_in": "optB88-vdW", "starting_structure": "a calculated one from the Materials Project"}, "values": {"bulk_modulus_in_GPa": 94, "shear_modulus_in_GPa": 39, "Young's_modulus_in_GPa": 104}, "notes_on_the_results": {"notes": ["Elastic constants in GPa (atoms relaxed under strains of about 1%, x along a and y in the plane of a and b): C₁₁ = 153, C₁₂ = 84.9, C₁₃ = 52.6, C₃₃ = 160, C₄₄ = 28.2, C₆₆ = 60.3.", "A polycrystal, by Hill's mean: bulk modulus 93.7 GPa, shear modulus 39.5 GPa, Young's modulus 104 GPa, Poisson's ratio 0.32."]}, "run_times": {"this_calculation": ["The learned potential PET-OMat, finite-difference Hessian to precondition DFT's relaxation, 5 runs (24 atoms): 12 to 22 s each on 4 vCPUs (Intel Xeon), summing to 94 s.", "VASP, optB88-vdW relaxation in a fixed cell for the elastic constants, 5 runs (24 atoms, 72 k-points): from 3.3 min to 5.5 min (both of those: 3 steps) on 32 vCPUs, summing to 21 min.", "Together these used 11 vCPU-hours."]}}